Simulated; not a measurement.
{"formula": "Sr3Ce2ThAs6", "space_group": "C2/m", "property": "orbital make-up of the electronic states", "method": {"name": "r²SCAN+rVV10, with Löwdin's projections of the states", "program": "our DFT code", "known_error": "In our tests on 61 crystals, our DFT code and VASP agreed within 0.05 eV on a centre and 1 point on a share nine times in ten, but another choice of orbitals often changes a share by 10 to 60% of itself, and typically moves a centre by 0.1 eV, or by 0.3 for an early metal's d and 0.7 for a metal's p."}, "notes": ["Our DFT code projects the states on free atoms' orbitals, made orthogonal by Löwdin's method, and our own script averages over energy, so counts and shares are approximate.", "A shell's centre is the mean energy of the middle 80% of its filled states, over all its element's atoms, and its marks are the means around their 10% and 90% points. Its count includes its share of the bonds, so a formally empty shell has one too.", "Energies are from the valence-band top, and states are counted down to −12 eV, or −17 for Ce 5d, Th 6d, As 4s and As 4p. A shell may have gaps between its marks, so its centre is a mean and needn't be a level. Weight in a distant band can pull a mark far out, and the centre too.", "The shares of the highest filled and the lowest empty state are means over any states that are degenerate with them. Those within 0.3 eV can differ, since a flatter band nearby can outweigh that state.", "In reality the 5f states of Th are much changed by spin–orbit coupling and by correlation, which are left out, so their figures are only a rough guide.", "The rest of the states lies in shells that aren't named, such as most elements' outer s, or in no orbital, as between the atoms. Most metals' empty p shells aren't projected on, so their neighbours' counts and shares take in part of that weight.", "The empty d shell of Sr is projected on for the shares, and not for the counts.", "The d shells of Sr, Ce and Th are wide enough to take in part of the neighbours' states, so their weight in the filled states can be too high.", "The f shell of Th is empty in the free atom, so its count is mixed in from other states, and its weight in the filled states depends much on the projection.", "These states are calculated without spin–orbit coupling, which would split Ce 4f, Th 5f and Th 6d.", "The remaining notes are on the crystal's structure and ground state.", "r²SCAN leaves the 4f electron of trivalent Ce at the Fermi level, which can make an insulator a metal. A partly filled 4f shell has several states in r²SCAN, and a calculation can end in one that is up to 0.1 eV per atom above the lowest."], "caution": "The crystal's structure or ground state is in some doubt; see the notes after the results.", "values": {"filled_shells": {"Ce 5d": {"electrons_per_atom": 2.2, "centre_eV": null, "lower_mark_eV": null, "upper_mark_eV": -0.8}, "Ce 4f": {"electrons_per_atom": 1.0, "centre_eV": -0.5, "lower_mark_eV": -1.3, "upper_mark_eV": -0.2}, "Th 6d": {"electrons_per_atom": 2.5, "centre_eV": null, "lower_mark_eV": null, "upper_mark_eV": -0.9}, "Th 5f": {"electrons_per_atom": 0.5, "centre_eV": -0.76, "lower_mark_eV": -3.9, "upper_mark_eV": -0.2}, "As 4s": {"electrons_per_atom": 1.6, "centre_eV": -9.28, "lower_mark_eV": -9.7, "upper_mark_eV": -8.7}, "As 4p": {"electrons_per_atom": 4.1, "centre_eV": -1.24, "lower_mark_eV": -2.4, "upper_mark_eV": -0.4}}, "shares_within_0.3_eV_of_the_valence_band_top_percent": {"As 4p": 59, "Ce 4f": 24, "Sr 4d": 7, "Th 5f": 4, "Ce 5d": 2, "Th 6d": 1, "the rest": 2}, "shares_within_0.3_eV_of_the_conduction_band_bottom_percent": {"Ce 4f": 94, "Sr 4d": 2, "Ce 5d": 1, "As 4p": 1, "Th 6d": 1}, "shares_of_the_highest_filled_state_percent": {"As 4p": 49, "Ce 4f": 45, "Th 5f": 5, "the rest": 1}, "shares_of_the_lowest_empty_state_percent": {"Ce 4f": 94, "Th 6d": 2, "Sr 4d": 2, "Ce 5d": 1, "As 4p": 1}}, "structure": {"cell": {"a": 7.479, "b": 12.955, "c": 7.53, "beta": 109.34}, "sites": [["Sr", "2a", 0, 0, 0], ["Sr", "4g", 0, 0.3337, 0], ["Ce", "4h", 0, 0.1668, 0.5], ["Th", "2d", 0, 0.5, 0.5], ["As", "4i", 0.2372, 0, 0.7231], ["As", "8j", 0.2429, 0.3314, 0.7229]], "relaxed_in": "r²SCAN+rVV10", "starting_structure": "a calculated one from the Alexandria database"}, "ground_state": {"method": "r²SCAN+rVV10", "program": "our DFT code", "energy_above_hull_meV_per_atom": 1, "magnetic_order": "none"}, "notes_on_the_results": {"notes": ["Part of Ce 5d lies far down, among the s bands, which pull its lower mark down to −8.7 eV, and can pull its centre too, which comes out at −2.19 eV, so neither is given as a value.", "Part of Th 6d lies far down, among the s bands, which pull its lower mark down to −9.0 eV, and can pull its centre too, which comes out at −2.34 eV, so neither is given as a value.", "The remaining notes are on the crystal's structure and ground state.", "At its size, the gap in r²SCAN+rVV10 is typically 20 to 40% too narrow, by our tests, and can be under half the real one.", "Its Ce comes out tetravalent, with no moment, which is doubtful in a compound without N, O, F or Cl: in our tests Ce was trivalent in all 30 such compounds that had a gap and a measured structure, though most of their formulas ask for that. So the real crystal, if it exists, may have moments on Ce, and then a narrower gap or none, whatever the method's usual error."]}, "run_times": {"this_property": ["Our DFT code, r²SCAN+rVV10 single point with density of states, 2 runs (12 atoms, 100 k-points, 648-point k-mesh for the density of states): 33 to 65 s each on 16 vCPUs.", "Of these, the runs added for the analysis of the shells (methods run: r²SCAN+rVV10) used 17 vCPU-minutes.", "Of these, the runs added for the analysis of the band edges (methods run: r²SCAN+rVV10) used 8.8 vCPU-minutes.", "A calculation may also rest on runs that weren't added for it."]}}